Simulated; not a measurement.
{"formula": "MgV3O(PO4)3", "space_group": "P2_1", "property": "Bader charges", "method": {"name": "r²SCAN+U (U = 1 eV on V), with Bader's analysis of the density", "program": "our DFT code", "known_error": "In our tests on over 100 crystals, our DFT code's and VASP's mean charges of an element differed by 0.01 e in the median, and by about 0.3 e at most, in perchlorates, where our DFT code's match a calculation with all the electrons."}, "notes": ["Sites are numbered by element in the order of the structure's list, and are given only where an element's atoms differ by 0.05 e or more.", "A Bader charge is not an oxidation state: in a salt it's usually smaller, and in an alloy it also counts how the atoms share the space.", "Our own script averages the atoms' charges, and gives any maximum of the density on a bond between two like atoms of a non-metal or metalloid to those atoms.", "The remaining notes are on the crystal's structure and ground state.", "In our tests on oxides, the gap in r²SCAN with a U missed measured ones by 0.5 eV on average, and was about as often too wide as too narrow.", "r²SCAN+U can choose the wrong magnetic order, or give one to a crystal that really has none.", "With a U, an order of the d orbitals can distort a crystal far more than it really does."], "caution": "The crystal's structure or ground state is in some doubt; see the notes after the results.", "structure": {"cell": {"a": 7.335, "b": 6.264, "c": 10.598, "beta": 100.33}, "sites": [["Mg", "2a", 0.1201, 0, 0.1444], ["V", "2a", 0.1371, 0.0008, 0.7993], ["V", "2a", 0.2726, 0.5031, 0.4465], ["V", "2a", 0.4994, 0.2529, 0.0006], ["P", "2a", 0.1924, 0.5024, 0.1222], ["P", "2a", 0.2234, 0.5014, 0.7694], ["P", "2a", 0.2768, 0.0025, 0.5185], ["O", "2a", 0.0036, 0.9974, 0.9607], ["O", "2a", 0.0968, 0.6873, 0.797], ["O", "2a", 0.098, 0.3154, 0.798], ["O", "2a", 0.1504, 0.5059, 0.258], ["O", "2a", 0.1544, 0.0024, 0.6207], ["O", "2a", 0.2315, 0.1988, 0.4317], ["O", "2a", 0.2315, 0.8073, 0.4309], ["O", "2a", 0.2773, 0.5021, 0.6399], ["O", "2a", 0.2894, 0.7138, 0.0998], ["O", "2a", 0.2923, 0.2913, 0.103], ["O", "2a", 0.3727, 0.0059, 0.9106], ["O", "2a", 0.3991, 0.5023, 0.8765], ["O", "2a", 0.4821, 0.0027, 0.5848]], "relaxed_in": "r²SCAN+U (U = 1 eV on V)", "starting_structure": "a calculated one from the Alexandria database"}, "values": {"mean_charges_e": {"Mg": 1.8, "V": 2.02, "P": 3.89, "O": -1.5}, "charges_of_unlike_sites_e": {"V1": 2.03, "V2": 2.06, "V3": 1.98, "O1": -1.57, "O2": -1.55, "O3": -1.56, "O4": -1.51, "O5": -1.5, "O6": -1.49, "O7": -1.49, "O8": -1.54, "O9": -1.55, "O10": -1.55, "O11": -1.24, "O12": -1.52, "O13": -1.46}, "mean_basin_volumes_Å3": {"Mg": 6.1, "V": 8.4, "P": 2.8, "O": 15.2}}, "ground_state": {"method": "r²SCAN+U", "program": "our DFT code", "energy_above_hull_meV_per_atom": 61, "magnetic_order": "ferromagnetic", "kind_of_order_is_decided_in_this_method": false}, "notes_on_the_results": {"notes": ["The remaining notes are on the crystal's structure and ground state.", "The crystal's structure is within 0.1 Å of space group P2_1/m.", "The crystal's relaxation began in space group P2_1/m with 40 atoms in the primitive cell, and didn't keep that symmetry.", "The magnetic order is undecided, since the lowest states are too close to rank with confidence."]}, "run_times": {"this_property": ["Our DFT code, r²SCAN+U single point with Bader charges (40 atoms, 80 k-points, spin-polarised): 2.4 min on 16 vCPUs (AMD EPYC)."]}}